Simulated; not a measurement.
{"material": "amorphous ZrO₂ on AlGaAs₂", "family": "amorphous insulators on silicon, germanium and other cubic channels", "design": {"channel": "AlGaAs2", "host": "Zr", "guest": null, "share": 0.1, "nitrogen": 0}, "what": "one periodic stack of amorphous ZrO₂ and AlGaAs₂(001), with two interfaces", "formula": "Al24Ga24Zr42As40O96", "method": "A stack is periodic, with two abrupt interfaces on AlGaAs₂(001), and has no native oxide, interlayer, hydrogen or fixed charge. Both of the channel's faces end in Al and Ga. The insulator has just enough extra anions to take the electrons of the faces' cut bonds. The channel is an unstrained, ordered cell of eight atoms, and not a random alloy. The insulator was melted and quenched between the faces by the learned potential PET-MAD, with every mass set to 25 u, under restraints that keep the channel whole, its back bonds free of anions, the anions apart and the film unpolarised. Then r²SCAN relaxed it for up to about eight steps at one k-point, with the channel's inner planes held, and lined up the two sides by the potentials at their atoms. The insulator's edges are medians over 6 cells of the glass alone, which PET-MAD quenched and r²SCAN relaxed. They are from PBE0 with 1/ε∞ of exact exchange, in one snapshot of PET-MAD's zero-point and 300 K vibrations. The channel's edges are HSE06's at r²SCAN's lattice, with the valence edge raised as spin–orbit coupling raises r²SCAN's. The code is our DFT code, but for the channel's lattice and spin–orbit shift and the glass's ε∞, which are VASP's.", "check_against_measurements": {"summary": "This method failed its check, against internal photoemission from one group on 12 channels and photoemission from seven groups on silicon. Between channels, a change in the insulator's conduction edge over the channel's valence edge was 0.68 eV off (root mean square), where 0.5 was allowed and predicting no change gives 0.70. A change of insulator was 0.69 eV off for electrons, against 0.64, and 0.87 for holes, against 0.92. Without silica, both were about twice as far off as predicting no change. Against internal photoemission, the conduction edges of insulators other than silica lay 0.5 eV too low on silicon, on average, and 0.5 eV too high on germanium. Barriers for holes were 0.7 eV too high on average, and Al₂O₃'s and HfO₂'s on silicon 0.9 to 2.3 eV too high. Nine of the alloy channels weren't compared, SiGe among them. The channel's gap, which the barrier for electrons subtracts, is unchecked, as are the density, the permittivity and the bonds.", "properties": {}}, "caveats": ["The potential feels no long-range field, and it sets where the ions near the interface end up, and so the interface's dipole. Melting eight pairs again in r²SCAN moved their mean barriers by up to 0.7 eV, and the standard errors leave that out.", "A stack has a gap if r²SCAN gives it over 0.3 eV at its one k-point. The others are averaged in, and the mean is unsound if they are the majority.", "By our own rule, a cell is partly crystallised if its cations' strongest Bragg peak is over half a perfect crystal's. Glassy ones have 0.15 to 0.4 of it, and some lie between.", "The hybrid's gaps of these glasses can miss those of real films by about 2 eV either way. Silica's is 9.9 eV against a measured 8.9 (Afanas'ev and Stesmans, 2000)."], "this_stack": {"electron_barrier_ev": 0.627, "hole_barrier_ev": 3.085, "r2scan_gap_at_one_k_point_ev": 1.785}, "mean_of_all_stacks": {"electron_barrier_ev": 0.765, "hole_barrier_ev": 2.947, "percent_with_a_gap": 100.0}, "partly_crystallised": false, "strongest_bragg_peak_of_the_cations": 0.287, "mean_atom_of_the_channel_faces": {"bonds_to_insulator_anions": 2.062, "bonds_to_insulator_cations": 0.0, "bonds_along_the_face": 0.0, "share_with_under_four_bonds": 0.0}, "largest_force_left_ev_angstrom": 0.056, "quench_ps": 13.8, "structure_from_learned_potential": {"lattice_angstrom": [[11.347, 0.0, 0.0], [0.0, 11.347, 0.0], [0.0, 0.0, 29.771]], "sites_fractional": [["Al", 0.0165, 0.0058, 0.4838], ["Ga", 0.2111, 0.2156, 0.4762], ["Al", 0.0149, 0.5294, 0.4835], ["Ga", 0.2287, 0.7261, 0.4636], ["Al", 0.522, 0.0249, 0.4929], ["Ga", 0.7385, 0.2276, 0.4843], ["Al", 0.5293, 0.5126, 0.4727], ["Ga", 0.7216, 0.7416, 0.469], ["As", 0.1118, 0.3768, 0.4325], ["As", 0.3741, 0.1183, 0.4363], ["As", 0.1206, 0.8809, 0.4258], ["As", 0.3768, 0.6118, 0.4263], ["As", 0.6361, 0.3675, 0.4298], ["As", 0.8751, 0.1162, 0.4346], ["As", 0.6069, 0.8873, 0.431], ["As", 0.8732, 0.6254, 0.4315], ["Al", 0.9927, 0.2469, 0.384], ["Ga", 0.2543, 0.0012, 0.382], ["Al", 0.9972, 0.7508, 0.3813], ["Ga", 0.2436, 0.4901, 0.3812], ["Al", 0.4975, 0.2475, 0.3846], ["Ga", 0.7486, 0.0003, 0.3836], ["Al", 0.4965, 0.7511, 0.3815], ["Ga", 0.7519, 0.4971, 0.3818], ["As", 0.1246, 0.125, 0.3335], ["As", 0.3754, 0.375, 0.3335], ["As", 0.1246, 0.625, 0.3335], ["As", 0.3754, 0.875, 0.3335], ["As", 0.6246, 0.125, 0.3335], ["As", 0.8754, 0.375, 0.3335], ["As", 0.6246, 0.625, 0.3335], ["As", 0.8754, 0.875, 0.3335], ["Al", 0.0, 0.0, 0.2859], ["Ga", 0.25, 0.25, 0.2859], ["Al", 0.0, 0.5, 0.2859], ["Ga", 0.25, 0.75, 0.2859], ["Al", 0.5, 0.0, 0.2859], ["Ga", 0.75, 0.25, 0.2859], ["Al", 0.5, 0.5, 0.2859], ["Ga", 0.75, 0.75, 0.2859], ["As", 0.1246, 0.375, 0.2382], ["As", 0.3754, 0.125, 0.2382], ["As", 0.1246, 0.875, 0.2382], ["As", 0.3754, 0.625, 0.2382], ["As", 0.6246, 0.375, 0.2382], ["As", 0.8754, 0.125, 0.2382], ["As", 0.6246, 0.875, 0.2382], ["As", 0.8754, 0.625, 0.2382], ["Al", 0.0, 0.25, 0.1906], ["Ga", 0.25, 0.0, 0.1906], ["Al", 0.0, 0.75, 0.1906], ["Ga", 0.25, 0.5, 0.1906], ["Al", 0.5, 0.25, 0.1906], ["Ga", 0.75, 0.0, 0.1906], ["Al", 0.5, 0.75, 0.1906], ["Ga", 0.75, 0.5, 0.1906], ["As", 0.1246, 0.125, 0.1429], ["As", 0.3754, 0.375, 0.1429], ["As", 0.1246, 0.625, 0.1429], ["As", 0.3754, 0.875, 0.1429], ["As", 0.6246, 0.125, 0.1429], ["As", 0.8754, 0.375, 0.1429], ["As", 0.6246, 0.625, 0.1429], ["As", 0.8754, 0.875, 0.1429], ["Al", 0.0048, 0.9952, 0.0929], ["Ga", 0.2504, 0.2525, 0.0921], ["Al", 0.0016, 0.497, 0.098], ["Ga", 0.2566, 0.7546, 0.0925], ["Al", 0.4939, 0.0024, 0.0934], ["Ga", 0.7561, 0.2484, 0.0936], ["Al", 0.5024, 0.4992, 0.0939], ["Ga", 0.7451, 0.7589, 0.0956], ["As", 0.111, 0.372, 0.0472], ["As", 0.3833, 0.1352, 0.0385], ["As", 0.1365, 0.8852, 0.0398], ["As", 0.3881, 0.632, 0.0467], ["As", 0.6367, 0.3778, 0.0436], ["As", 0.8825, 0.121, 0.0447], ["As", 0.6063, 0.8683, 0.048], ["As", 0.8922, 0.6377, 0.0547], ["Al", 0.0071, 0.2382, 0.9915], ["Ga", 0.2322, 0.0438, 0.9873], ["Al", 0.0426, 0.7167, 0.0018], ["Ga", 0.2432, 0.509, 0.01], ["Al", 0.5448, 0.2317, 0.9919], ["Ga", 0.7289, 0.0056, 0.0071], ["Al", 0.5325, 0.7107, 0.9846], ["Ga", 0.7651, 0.5255, 0.0061], ["O", 0.2768, 0.5342, 0.8847], ["Zr", 0.8343, 0.8753, 0.5754], ["O", 0.2627, 0.4646, 0.59], ["Zr", 0.897, 0.5346, 0.5971], ["O", 0.9472, 0.788, 0.8149], ["Zr", 0.2447, 0.9223, 0.8681], ["O", 0.9319, 0.6895, 0.5668], ["Zr", 0.2899, 0.9929, 0.6902], ["O", 0.8095, 0.8576, 0.8841], ["O", 0.0869, 0.4621, 0.7927], ["O", 0.5996, 0.4911, 0.7844], ["Zr", 0.6505, 0.9399, 0.9045], ["Zr", 0.4025, 0.3573, 0.5653], ["O", 0.6456, 0.229, 0.629], ["Zr", 0.1243, 0.3689, 0.5672], ["Zr", 0.809, 0.7174, 0.9348], ["Zr", 0.684, 0.5014, 0.8482], ["O", 0.7886, 0.4003, 0.7404], ["O", 0.125, 0.1644, 0.9651], ["Zr", 0.4914, 0.5624, 0.7306], ["O", 0.5979, 0.9575, 0.6746], ["O", 0.215, 0.7374, 0.6071], ["Zr", 0.8303, 0.5597, 0.7029], ["O", 0.6958, 0.1535, 0.7406], ["Zr", 0.0921, 0.7772, 0.5517], ["Zr", 0.3365, 0.5956, 0.6334], ["O", 0.9729, 0.7519, 0.9518], ["Zr", 0.5284, 0.0653, 0.6116], ["Zr", 0.6351, 0.4077, 0.6454], ["O", 0.8621, 0.6306, 0.7652], ["O", 0.7304, 0.7936, 0.5295], ["O", 0.8144, 0.4278, 0.6497], ["Zr", 0.7927, 0.1694, 0.5929], ["O", 0.1853, 0.6047, 0.6719], ["O", 0.4317, 0.1388, 0.6819], ["O", 0.6974, 0.0124, 0.5919], ["O", 0.1418, 0.0317, 0.6606], ["O", 0.1306, 0.2453, 0.8214], ["O", 0.4735, 0.2168, 0.7677], ["O", 0.3017, 0.779, 0.9077], ["Zr", 0.9245, 0.4257, 0.9056], ["O", 0.534, 0.0906, 0.8898], ["Zr", 0.3589, 0.2904, 0.7185], ["O", 0.3322, 0.6224, 0.7593], ["O", 0.2685, 0.79, 0.5183], ["O", 0.5666, 0.0395, 0.8042], ["O", 0.5351, 0.8179, 0.9384], ["O", 0.5867, 0.8226, 0.8564], ["Zr", 0.1863, 0.5043, 0.7282], ["Zr", 0.4507, 0.1663, 0.836], ["O", 0.4566, 0.6086, 0.9468], ["O", 0.9248, 0.0122, 0.7967], ["O", 0.1941, 0.3275, 0.6938], ["O", 0.2928, 0.0872, 0.8416], ["Zr", 0.4587, 0.7145, 0.8881], ["O", 0.4886, 0.4405, 0.5207], ["O", 0.6484, 0.5627, 0.6866], ["O", 0.3362, 0.2994, 0.8728], ["Zr", 0.116, 0.1027, 0.7839], ["O", 0.6795, 0.6557, 0.9805], ["O", 0.9086, 0.0419, 0.5687], ["O", 0.988, 0.4614, 0.5365], ["O", 0.2664, 0.0299, 0.9252], ["O", 0.1254, 0.2253, 0.6051], ["O", 0.9976, 0.4411, 0.7146], ["O", 0.4416, 0.1962, 0.5847], ["Zr", 0.957, 0.9224, 0.8581], ["O", 0.2579, 0.3063, 0.5267], ["O", 0.7442, 0.3821, 0.8954], ["O", 0.4273, 0.9389, 0.7432], ["O", 0.758, 0.0808, 0.8721], ["Zr", 0.9366, 0.35, 0.7747], ["O", 0.0946, 0.6617, 0.7493], ["O", 0.6227, 0.1307, 0.5048], ["O", 0.7541, 0.6338, 0.8781], ["Zr", 0.0287, 0.2961, 0.6702], ["O", 0.1619, 0.9247, 0.8025], ["Zr", 0.6198, 0.6683, 0.5634], ["O", 0.6117, 0.6309, 0.4944], ["O", 0.03, 0.4267, 0.6215], ["O", 0.007, 0.2096, 0.7415], ["Zr", 0.5309, 0.8564, 0.7919], ["O", 0.3865, 0.9529, 0.6307], ["Zr", 0.616, 0.7766, 0.6765], ["Zr", 0.2173, 0.4101, 0.8369], ["Zr", 0.413, 0.4434, 0.9199], ["Zr", 0.072, 0.052, 0.5998], ["O", 0.8809, 0.4601, 0.8318], ["Zr", 0.6673, 0.2231, 0.9024], ["Zr", 0.5482, 0.0652, 0.726], ["O", 0.5322, 0.3086, 0.9397], ["O", 0.8029, 0.2504, 0.8048], ["Zr", 0.6438, 0.3197, 0.7672], ["O", 0.9204, 0.1785, 0.6403], ["O", 0.8023, 0.2706, 0.54], ["O", 0.9751, 0.8833, 0.5185], ["O", 0.3571, 0.4739, 0.6939], ["O", 0.5201, 0.5472, 0.869], ["O", 0.0989, 0.3545, 0.8921], ["O", 0.6917, 0.7728, 0.6138], ["Zr", 0.8636, 0.8188, 0.7537], ["O", 0.9418, 0.6335, 0.6553], ["O", 0.4751, 0.9655, 0.5459], ["Zr", 0.2284, 0.7635, 0.7748], ["O", 0.0099, 0.5826, 0.8843], ["O", 0.9841, 0.8607, 0.7109], ["O", 0.0937, 0.8414, 0.8888], ["O", 0.3149, 0.4096, 0.9697], ["O", 0.0697, 0.0631, 0.8693], ["O", 0.999, 0.863, 0.6136], ["Zr", 0.1513, 0.6714, 0.9066], ["Zr", 0.0784, 0.7619, 0.6681], ["O", 0.9174, 0.2933, 0.9497], ["O", 0.1848, 0.9454, 0.569], ["O", 0.5911, 0.2894, 0.8412], ["O", 0.1095, 0.6454, 0.4986], ["O", 0.652, 0.1281, 0.9689], ["O", 0.7117, 0.532, 0.5862], ["O", 0.7735, 0.7457, 0.7012], ["O", 0.4577, 0.6803, 0.6737], ["O", 0.1505, 0.6215, 0.9761], ["O", 0.5461, 0.3641, 0.7082], ["O", 0.3023, 0.3867, 0.7747], ["O", 0.5634, 0.7271, 0.749], ["O", 0.8601, 0.5351, 0.954], ["O", 0.249, 0.1221, 0.7398], ["Zr", 0.7592, 0.0783, 0.8004], ["O", 0.7502, 0.9013, 0.9591], ["Zr", 0.9937, 0.614, 0.8143], ["O", 0.7131, 0.9136, 0.7677], ["Zr", 0.1751, 0.1853, 0.8944], ["O", 0.2238, 0.8337, 0.7076], ["O", 0.1623, 0.6786, 0.832], ["O", 0.4496, 0.7026, 0.583], ["Zr", 0.3476, 0.8567, 0.5723], ["O", 0.1016, 0.1206, 0.5057], ["O", 0.3727, 0.815, 0.8264], ["O", 0.4827, 0.4613, 0.616]]}, "structure_after_r2scan": {"lattice_angstrom": [[11.347, 0.0, 0.0], [0.0, 11.347, 0.0], [0.0, 0.0, 29.771]], "sites_fractional": [["Al", 0.0166, 0.0029, 0.483], ["Ga", 0.2094, 0.2146, 0.4752], ["Al", 0.0141, 0.5273, 0.4828], ["Ga", 0.2276, 0.7254, 0.4635], ["Al", 0.5192, 0.0234, 0.4926], ["Ga", 0.7369, 0.2261, 0.4851], ["Al", 0.5267, 0.5118, 0.4718], ["Ga", 0.7213, 0.7408, 0.4688], ["As", 0.1121, 0.3758, 0.4319], ["As", 0.3734, 0.1184, 0.4363], ["As", 0.1209, 0.8792, 0.4254], ["As", 0.3754, 0.6123, 0.4263], ["As", 0.6366, 0.3665, 0.4303], ["As", 0.8735, 0.1154, 0.435], ["As", 0.6069, 0.8864, 0.4311], ["As", 0.872, 0.6245, 0.4315], ["Al", 0.9917, 0.2458, 0.3838], ["Ga", 0.2543, 0.0012, 0.3818], ["Al", 0.9964, 0.7498, 0.3811], ["Ga", 0.2433, 0.4902, 0.3809], ["Al", 0.4975, 0.2472, 0.3847], ["Ga", 0.748, 0.0001, 0.3835], ["Al", 0.4962, 0.7508, 0.3815], ["Ga", 0.7511, 0.4965, 0.3816], ["As", 0.1246, 0.125, 0.3335], ["As", 0.3754, 0.375, 0.3335], ["As", 0.1246, 0.625, 0.3335], ["As", 0.3754, 0.875, 0.3335], ["As", 0.6246, 0.125, 0.3335], ["As", 0.8754, 0.375, 0.3335], ["As", 0.6246, 0.625, 0.3335], ["As", 0.8754, 0.875, 0.3335], ["Al", 0.0, 0.0, 0.2859], ["Ga", 0.25, 0.25, 0.2859], ["Al", 0.0, 0.5, 0.2859], ["Ga", 0.25, 0.75, 0.2859], ["Al", 0.5, 0.0, 0.2859], ["Ga", 0.75, 0.25, 0.2859], ["Al", 0.5, 0.5, 0.2859], ["Ga", 0.75, 0.75, 0.2859], ["As", 0.1246, 0.375, 0.2382], ["As", 0.3754, 0.125, 0.2382], ["As", 0.1246, 0.875, 0.2382], ["As", 0.3754, 0.625, 0.2382], ["As", 0.6246, 0.375, 0.2382], ["As", 0.8754, 0.125, 0.2382], ["As", 0.6246, 0.875, 0.2382], ["As", 0.8754, 0.625, 0.2382], ["Al", 0.0, 0.25, 0.1906], ["Ga", 0.25, 0.0, 0.1906], ["Al", 0.0, 0.75, 0.1906], ["Ga", 0.25, 0.5, 0.1906], ["Al", 0.5, 0.25, 0.1906], ["Ga", 0.75, 0.0, 0.1906], ["Al", 0.5, 0.75, 0.1906], ["Ga", 0.75, 0.5, 0.1906], ["As", 0.1246, 0.125, 0.1429], ["As", 0.3754, 0.375, 0.1429], ["As", 0.1246, 0.625, 0.1429], ["As", 0.3754, 0.875, 0.1429], ["As", 0.6246, 0.125, 0.1429], ["As", 0.8754, 0.375, 0.1429], ["As", 0.6246, 0.625, 0.1429], ["As", 0.8754, 0.875, 0.1429], ["Al", 0.0045, 0.9953, 0.093], ["Ga", 0.2495, 0.2522, 0.092], ["Al", 0.0015, 0.4965, 0.0975], ["Ga", 0.2557, 0.7544, 0.0931], ["Al", 0.493, 0.0021, 0.0932], ["Ga", 0.7556, 0.2481, 0.0941], ["Al", 0.5022, 0.4988, 0.094], ["Ga", 0.7445, 0.7587, 0.0961], ["As", 0.1076, 0.3685, 0.0459], ["As", 0.3818, 0.1342, 0.0376], ["As", 0.1357, 0.8837, 0.0397], ["As", 0.3868, 0.6318, 0.0466], ["As", 0.6357, 0.376, 0.0436], ["As", 0.881, 0.12, 0.0446], ["As", 0.6044, 0.865, 0.0476], ["As", 0.8913, 0.6383, 0.0544], ["Al", 0.0027, 0.2339, 0.9899], ["Ga", 0.2298, 0.0408, 0.9869], ["Al", 0.0412, 0.7154, 0.0016], ["Ga", 0.2417, 0.5069, 0.0105], ["Al", 0.5446, 0.2294, 0.9921], ["Ga", 0.7291, 0.0024, 0.0077], ["Al", 0.5327, 0.7083, 0.9852], ["Ga", 0.7656, 0.5228, 0.0066], ["O", 0.2727, 0.5288, 0.8863], ["Zr", 0.8308, 0.8696, 0.5765], ["O", 0.2587, 0.4578, 0.5905], ["Zr", 0.8935, 0.5297, 0.5956], ["O", 0.9443, 0.7827, 0.8151], ["Zr", 0.2443, 0.9175, 0.8674], ["O", 0.9289, 0.6862, 0.5662], ["Zr", 0.2891, 0.9882, 0.691], ["O", 0.8076, 0.8529, 0.8842], ["O", 0.0852, 0.4561, 0.7924], ["O", 0.597, 0.4875, 0.7841], ["Zr", 0.6499, 0.9366, 0.9054], ["Zr", 0.3998, 0.3552, 0.5642], ["O", 0.6416, 0.2254, 0.6299], ["Zr", 0.1206, 0.3615, 0.5667], ["Zr", 0.808, 0.7137, 0.9354], ["Zr", 0.6786, 0.4973, 0.8488], ["O", 0.7838, 0.3967, 0.7392], ["O", 0.1222, 0.1605, 0.9639], ["Zr", 0.4877, 0.5584, 0.7309], ["O", 0.5949, 0.9522, 0.6747], ["O", 0.2121, 0.7317, 0.6068], ["Zr", 0.8269, 0.5565, 0.702], ["O", 0.6942, 0.15, 0.7405], ["Zr", 0.0893, 0.7744, 0.5512], ["Zr", 0.3342, 0.5901, 0.6325], ["O", 0.9734, 0.7486, 0.9507], ["Zr", 0.524, 0.0636, 0.6117], ["Zr", 0.6305, 0.404, 0.6456], ["O", 0.8629, 0.6262, 0.7642], ["O", 0.7289, 0.7915, 0.5295], ["O", 0.8089, 0.4268, 0.6486], ["Zr", 0.7899, 0.1651, 0.5946], ["O", 0.183, 0.5983, 0.6715], ["O", 0.4303, 0.1344, 0.6826], ["O", 0.6923, 0.0101, 0.5925], ["O", 0.1392, 0.0283, 0.663], ["O", 0.1427, 0.2404, 0.822], ["O", 0.4728, 0.213, 0.7685], ["O", 0.3002, 0.7748, 0.9073], ["Zr", 0.9227, 0.4216, 0.9051], ["O", 0.5378, 0.0886, 0.8903], ["Zr", 0.3575, 0.2859, 0.7192], ["O", 0.3286, 0.6174, 0.758], ["O", 0.2643, 0.7908, 0.5184], ["O", 0.5657, 0.0362, 0.8044], ["O", 0.535, 0.8149, 0.9389], ["O", 0.5831, 0.822, 0.8569], ["Zr", 0.1848, 0.4989, 0.7279], ["Zr", 0.4531, 0.1646, 0.8373], ["O", 0.4586, 0.6054, 0.9471], ["O", 0.9207, 0.0042, 0.7959], ["O", 0.1925, 0.323, 0.6939], ["O", 0.2986, 0.0804, 0.8422], ["Zr", 0.4586, 0.7111, 0.8888], ["O", 0.4848, 0.4398, 0.5197], ["O", 0.6442, 0.5595, 0.6862], ["O", 0.3373, 0.2969, 0.8733], ["Zr", 0.1165, 0.0995, 0.7847], ["O", 0.6796, 0.6522, 0.9806], ["O", 0.9052, 0.0366, 0.5716], ["O", 0.9875, 0.4592, 0.5358], ["O", 0.264, 0.0255, 0.9246], ["O", 0.1216, 0.2189, 0.6052], ["O", 0.9936, 0.4365, 0.7136], ["O", 0.4391, 0.194, 0.5841], ["Zr", 0.9546, 0.9182, 0.858], ["O", 0.2556, 0.3048, 0.526], ["O", 0.7428, 0.3806, 0.8956], ["O", 0.4257, 0.9348, 0.7433], ["O", 0.7591, 0.0773, 0.8719], ["Zr", 0.9309, 0.3486, 0.7739], ["O", 0.0929, 0.6568, 0.7487], ["O", 0.6199, 0.1292, 0.5042], ["O", 0.7497, 0.6292, 0.8788], ["Zr", 0.0277, 0.2914, 0.6703], ["O", 0.1631, 0.9206, 0.8012], ["Zr", 0.6157, 0.6648, 0.5623], ["O", 0.6101, 0.6299, 0.4935], ["O", 0.0238, 0.4188, 0.6205], ["O", 0.0075, 0.2072, 0.7438], ["Zr", 0.529, 0.8531, 0.7921], ["O", 0.3829, 0.9502, 0.6311], ["Zr", 0.612, 0.7714, 0.6764], ["Zr", 0.2162, 0.4075, 0.8371], ["Zr", 0.4117, 0.4395, 0.9209], ["Zr", 0.0684, 0.0455, 0.6025], ["O", 0.8783, 0.4572, 0.831], ["Zr", 0.6723, 0.2198, 0.9042], ["Zr", 0.5482, 0.06, 0.7262], ["O", 0.5331, 0.3054, 0.9396], ["O", 0.8013, 0.2465, 0.804], ["Zr", 0.6405, 0.3158, 0.7675], ["O", 0.9174, 0.1735, 0.6428], ["O", 0.8, 0.2659, 0.5417], ["O", 0.9744, 0.8825, 0.5188], ["O", 0.3555, 0.4681, 0.6933], ["O", 0.5152, 0.5438, 0.8683], ["O", 0.0964, 0.3488, 0.8915], ["O", 0.6879, 0.7686, 0.6136], ["Zr", 0.8612, 0.8153, 0.7535], ["O", 0.9391, 0.6289, 0.6545], ["O", 0.4712, 0.9627, 0.5456], ["Zr", 0.2262, 0.7585, 0.7742], ["O", 0.0081, 0.5785, 0.8838], ["O", 0.9816, 0.8524, 0.7106], ["O", 0.0923, 0.8369, 0.8873], ["O", 0.3155, 0.4069, 0.9708], ["O", 0.0717, 0.059, 0.8659], ["O", 0.9975, 0.8562, 0.614], ["Zr", 0.1488, 0.6675, 0.907], ["Zr", 0.0764, 0.7544, 0.6678], ["O", 0.9105, 0.2833, 0.9474], ["O", 0.1812, 0.9428, 0.5703], ["O", 0.5928, 0.2882, 0.8413], ["O", 0.108, 0.6437, 0.498], ["O", 0.6531, 0.1267, 0.9692], ["O", 0.7096, 0.5297, 0.5839], ["O", 0.7701, 0.7416, 0.7012], ["O", 0.4537, 0.6759, 0.6735], ["O", 0.1497, 0.6199, 0.9761], ["O", 0.5433, 0.3602, 0.7085], ["O", 0.3024, 0.3853, 0.7744], ["O", 0.5594, 0.7228, 0.7492], ["O", 0.8614, 0.5304, 0.9541], ["O", 0.2487, 0.1186, 0.7406], ["Zr", 0.7572, 0.0742, 0.8003], ["O", 0.751, 0.8983, 0.9595], ["Zr", 0.9926, 0.6096, 0.8139], ["O", 0.7088, 0.911, 0.7664], ["Zr", 0.1766, 0.1804, 0.8937], ["O", 0.2223, 0.8285, 0.7073], ["O", 0.1616, 0.672, 0.8313], ["O", 0.4455, 0.6985, 0.5823], ["Zr", 0.3442, 0.8542, 0.5726], ["O", 0.1007, 0.1191, 0.504], ["O", 0.3709, 0.809, 0.8253], ["O", 0.4809, 0.459, 0.615]]}, "definitions": "The barrier for holes is the channel's valence edge less the insulator's, and that for electrons is the insulator's conduction edge less the channel's. By our own rule, the glass's valence edge passes over one filled level for every 20 anions, which in oxides usually puts it 0.2 to 0.7 eV under the highest, and with nitrogen can put it further. Its conduction edge passes over up to as many empty levels that are spread over fewer than ten atoms.", "run_times": ["r²SCAN and HSE06 on the channel's crystal in our DFT code (8 atoms): 41 s on 16 vCPUs (AMD EPYC).", "melt, quench and vibrations of the glass with PET-MAD, 6 runs (99 atoms): 888 to 1,535 s each on 4 vCPUs (AMD EPYC, Intel Xeon).", "r²SCAN relaxation of the glass in our DFT code, 6 runs (99 atoms): 70 to 394 s each on 16 vCPUs (AMD EPYC, Intel Xeon).", "levels of the glass in our DFT code, once with HSE06 and twice with dielectric-dependent PBE0, 6 runs (99 atoms): 195 to 486 s each on 16 vCPUs (AMD EPYC, Intel Xeon).", "melt and quench of the insulator on the channel with PET-MAD, 10 runs (226 atoms): 1,112 to 1,556 s each on 16 vCPUs (AMD EPYC, Intel Xeon).", "r²SCAN relaxation of the stack in our DFT code, 10 runs (226 atoms): 187 to 436 s each on 16 vCPUs (AMD EPYC, Intel Xeon)."]}